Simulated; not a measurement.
{"formula": "V3MnPd12", "space_group": "P4/mmm", "property": "magnetic moments under pressure", "method": {"name": "r²SCAN, from cells of slightly less and more volume with the shape and atoms relaxed, at 0 K", "program": "dft", "known_error": "In our tests of r²SCAN on three strongly magnetic metals, the net moment's fall with pressure was within 12% of the measured one in two of them, but three times too small in YFe₂, and in 29 crystals whose d ln m/d ln V was 1 or more, another meta-GGA found no magnetic order in half, and typically differed by a factor of two in the rest."}, "notes": ["The remaining notes are on the crystal's structure and ground state.", "r²SCAN can give a metal moments that are too large, or that the real one lacks, and can choose the wrong order."], "caution": "The crystal's structure or ground state is in some doubt; see the notes after the results.", "structure": {"cell": {"a": 3.865, "c": 15.696}, "sites": [["V", "1a", 0, 0, 0], ["V", "2g", 0, 0, 0.2534], ["Mn", "1b", 0, 0, 0.5], ["Pd", "1c", 0.5, 0.5, 0], ["Pd", "1d", 0.5, 0.5, 0.5], ["Pd", "2h", 0.5, 0.5, 0.2476], ["Pd", "4i", 0, 0.5, 0.1238], ["Pd", "4i", 0, 0.5, 0.3708]], "relaxed_in": "r²SCAN", "starting_structure": "a calculated one from the Alexandria database"}, "values": {"log_moment_slope_with_log_volume": 1.17, "hydrostatic_bulk_modulus_GPa": 176}, "ground_state": {"method": "r²SCAN", "program": "dft", "energy_above_hull_meV_per_atom": 8, "magnetic_order": "ferrimagnetic"}, "notes_on_the_results": {"notes": ["With 2% less and more volume (steps of 0.02 in ln V), and the shape and atoms relaxed, in the same magnetic order, the pressure changes by +3.70 and −3.32 GPa, which is a bulk modulus of 176 GPa. Each 1% of volume changes a by 0.32% and c by 0.36%.", "The integral of the spin density's size, which is 0.66 μB per atom, changes by −2.36% when squeezed and by +2.31% when stretched, so d ln m/d ln V is 1.17. The net moment changes by −0.028 and +0.026 μB per formula unit.", "The remaining notes are on the crystal's structure and ground state.", "In its magnetic order, a distortion shifts atoms by up to 0.02 Å, which is averaged out in the structure that is given."]}, "run_times": {"this_property": ["r²SCAN relaxation in a fixed cell, 7 runs (32 atoms, 243 k-points, spin-polarised): from 63 s (2 steps) to 3.5 min (4 steps) on 16 vCPUs, summing to 18 min."]}}